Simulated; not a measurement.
{"material": "amorphous Al₀.₆Ga₀.₄O₁.₅ on SiGe₃", "family": "amorphous insulators on silicon, germanium and other cubic channels", "design": {"channel": "SiGe3", "host": "Al", "guest": "Ga", "share": 0.4, "nitrogen": 0}, "what": "one periodic stack of amorphous Al₀.₆Ga₀.₄O₁.₅ and SiGe₃(001), with two interfaces", "formula": "Al36Ga24Ge64O106Si24", "method": "A stack is periodic, with two abrupt interfaces on SiGe₃(001), and has no native oxide, interlayer, hydrogen or fixed charge. The insulator has just enough extra anions to take the electrons of the faces' cut bonds. The channel is an unstrained, ordered cell of eight atoms, and not a random alloy. The insulator was melted and quenched between the faces by the learned potential PET-MAD, with every mass set to 25 u, under restraints that keep the channel whole, its back bonds free of anions, the anions apart and the film unpolarised. Then r²SCAN relaxed it for up to about eight steps at one k-point, with the channel's inner planes held, and lined up the two sides by the potentials at their atoms. The insulator's edges are medians over 6 cells of the glass alone, which PET-MAD quenched and r²SCAN relaxed. They are from PBE0 with 1/ε∞ of exact exchange, in one snapshot of PET-MAD's zero-point and 300 K vibrations. The channel's edges are HSE06's at r²SCAN's lattice, with the valence edge raised as spin–orbit coupling raises r²SCAN's. The code is our DFT code, but for the channel's lattice and spin–orbit shift and the glass's ε∞, which are VASP's.", "check_against_measurements": {"summary": "This method failed its check, against internal photoemission from one group on 12 channels and photoemission from seven groups on silicon. Between channels, a change in the insulator's conduction edge over the channel's valence edge was 0.68 eV off (root mean square), where 0.5 was allowed and predicting no change gives 0.70. A change of insulator was 0.69 eV off for electrons, against 0.64, and 0.87 for holes, against 0.92. Without silica, both were about twice as far off as predicting no change. Against internal photoemission, the conduction edges of insulators other than silica lay 0.5 eV too low on silicon, on average, and 0.5 eV too high on germanium. Barriers for holes were 0.7 eV too high on average, and Al₂O₃'s and HfO₂'s on silicon 0.9 to 2.3 eV too high. Nine of the alloy channels weren't compared, SiGe among them. The channel's gap, which the barrier for electrons subtracts, is unchecked, as are the density, the permittivity and the bonds.", "properties": {}}, "caveats": ["The potential feels no long-range field, and it sets where the ions near the interface end up, and so the interface's dipole. Melting eight pairs again in r²SCAN moved their mean barriers by up to 0.7 eV, and the standard errors leave that out.", "A stack has a gap if r²SCAN gives it over 0.3 eV at its one k-point. The others are averaged in, and the mean is unsound if they are the majority.", "By our own rule, a cell is partly crystallised if its cations' strongest Bragg peak is over half a perfect crystal's. Glassy ones have 0.15 to 0.4 of it, and some lie between.", "The hybrid's gaps of these glasses can miss those of real films by about 2 eV either way. Silica's is 9.9 eV against a measured 8.9 (Afanas'ev and Stesmans, 2000)."], "this_stack": {"electron_barrier_ev": 1.325, "hole_barrier_ev": 3.942, "r2scan_gap_at_one_k_point_ev": 0.87}, "mean_of_all_stacks": {"electron_barrier_ev": 1.166, "hole_barrier_ev": 4.102, "percent_with_a_gap": 90.0}, "partly_crystallised": false, "strongest_bragg_peak_of_the_cations": 0.191, "mean_atom_of_the_channel_faces": {"bonds_to_insulator_anions": 2.062, "bonds_to_insulator_cations": 0.062, "bonds_along_the_face": 0.0, "share_with_under_four_bonds": 0.0}, "largest_force_left_ev_angstrom": 0.05, "quench_ps": 13.8, "structure_from_learned_potential": {"lattice_angstrom": [[11.229, 0.0, 0.0], [0.0, 11.229, 0.0], [0.0, 0.0, 32.707]], "sites_fractional": [["Ge", 0.0216, 0.012, 0.4281], ["Ge", 0.2423, 0.2077, 0.4272], ["Ge", 0.9539, 0.4493, 0.4336], ["Ge", 0.2627, 0.77, 0.4281], ["Ge", 0.5935, 0.0204, 0.4551], ["Ge", 0.7436, 0.2454, 0.4181], ["Ge", 0.5202, 0.4975, 0.4238], ["Ge", 0.7257, 0.7143, 0.4306], ["Ge", 0.392, 0.0931, 0.388], ["Ge", 0.3714, 0.622, 0.3872], ["Ge", 0.8776, 0.1132, 0.3836], ["Ge", 0.8707, 0.6086, 0.3876], ["Si", 0.1249, 0.3659, 0.3915], ["Si", 0.1335, 0.8824, 0.3837], ["Si", 0.6241, 0.3714, 0.3773], ["Si", 0.6201, 0.8834, 0.3943], ["Si", 0.2522, 0.0021, 0.3419], ["Si", 0.2437, 0.495, 0.3464], ["Si", 0.7452, 0.9911, 0.3454], ["Si", 0.7489, 0.4985, 0.3411], ["Ge", 0.0017, 0.2505, 0.3443], ["Ge", 0.0006, 0.7481, 0.3463], ["Ge", 0.489, 0.2418, 0.3431], ["Ge", 0.5013, 0.7538, 0.3466], ["Ge", 0.1264, 0.1236, 0.3004], ["Ge", 0.3736, 0.3764, 0.3004], ["Ge", 0.1264, 0.6236, 0.3004], ["Ge", 0.3736, 0.8764, 0.3004], ["Ge", 0.6264, 0.1236, 0.3004], ["Ge", 0.8736, 0.3764, 0.3004], ["Ge", 0.6264, 0.6236, 0.3004], ["Ge", 0.8736, 0.8764, 0.3004], ["Ge", 0.0014, 0.9986, 0.2565], ["Ge", 0.2486, 0.2514, 0.2565], ["Ge", 0.0014, 0.4986, 0.2565], ["Ge", 0.2486, 0.7514, 0.2565], ["Ge", 0.5014, 0.9986, 0.2565], ["Ge", 0.7486, 0.2514, 0.2565], ["Ge", 0.5014, 0.4986, 0.2565], ["Ge", 0.7486, 0.7514, 0.2565], ["Ge", 0.3736, 0.1236, 0.2136], ["Ge", 0.3736, 0.6236, 0.2136], ["Ge", 0.8736, 0.1236, 0.2136], ["Ge", 0.8736, 0.6236, 0.2136], ["Si", 0.1264, 0.3764, 0.2136], ["Si", 0.1264, 0.8764, 0.2136], ["Si", 0.6264, 0.3764, 0.2136], ["Si", 0.6264, 0.8764, 0.2136], ["Si", 0.2486, 0.9986, 0.1717], ["Si", 0.2486, 0.4986, 0.1717], ["Si", 0.7486, 0.9986, 0.1717], ["Si", 0.7486, 0.4986, 0.1717], ["Ge", 0.0014, 0.2514, 0.1717], ["Ge", 0.0014, 0.7514, 0.1717], ["Ge", 0.5014, 0.2514, 0.1717], ["Ge", 0.5014, 0.7514, 0.1717], ["Ge", 0.1264, 0.1236, 0.1287], ["Ge", 0.3736, 0.3764, 0.1287], ["Ge", 0.1264, 0.6236, 0.1287], ["Ge", 0.3736, 0.8764, 0.1287], ["Ge", 0.6264, 0.1236, 0.1287], ["Ge", 0.8736, 0.3764, 0.1287], ["Ge", 0.6264, 0.6236, 0.1287], ["Ge", 0.8736, 0.8764, 0.1287], ["Ge", 0.9949, 0.0026, 0.0863], ["Ge", 0.2493, 0.2535, 0.0887], ["Ge", 0.0028, 0.4991, 0.0817], ["Ge", 0.2507, 0.745, 0.0837], ["Ge", 0.509, 0.995, 0.0857], ["Ge", 0.752, 0.2561, 0.0853], ["Ge", 0.496, 0.5107, 0.0835], ["Ge", 0.747, 0.7573, 0.0805], ["Ge", 0.3788, 0.1284, 0.051], ["Ge", 0.3715, 0.6282, 0.0327], ["Ge", 0.8738, 0.1281, 0.0412], ["Ge", 0.8727, 0.6256, 0.0386], ["Si", 0.1503, 0.3782, 0.0421], ["Si", 0.1232, 0.8788, 0.0482], ["Si", 0.6362, 0.3946, 0.0461], ["Si", 0.6327, 0.9, 0.0341], ["Si", 0.2532, 0.0041, 0.0141], ["Si", 0.2972, 0.4493, 0.9932], ["Si", 0.7211, 0.0686, 0.9927], ["Si", 0.7297, 0.5207, 0.9969], ["Ge", 0.0429, 0.226, 0.0053], ["Ge", 0.9992, 0.7675, 0.0019], ["Ge", 0.5077, 0.2593, 0.0135], ["Ge", 0.4644, 0.8125, 0.9947], ["Ga", 0.26, 0.0814, 0.7194], ["O", 0.5203, 0.5397, 0.7589], ["O", 0.129, 0.0746, 0.6865], ["O", 0.3938, 0.8247, 0.7047], ["Al", 0.9177, 0.4018, 0.9341], ["O", 0.9588, 0.9362, 0.4681], ["O", 0.2038, 0.4439, 0.7678], ["O", 0.4951, 0.879, 0.5503], ["Al", 0.38, 0.8961, 0.515], ["O", 0.7686, 0.6378, 0.768], ["O", 0.3552, 0.4244, 0.6978], ["O", 0.8119, 0.3635, 0.6691], ["Ga", 0.7516, 0.9816, 0.8325], ["Al", 0.5271, 0.488, 0.8098], ["Ga", 0.8562, 0.6133, 0.5139], ["Ga", 0.6138, 0.1322, 0.5969], ["Al", 0.162, 0.0245, 0.565], ["O", 0.6289, 0.1064, 0.8225], ["O", 0.963, 0.9891, 0.6271], ["O", 0.1579, 0.8923, 0.5992], ["O", 0.4979, 0.8134, 0.939], ["Al", 0.896, 0.9979, 0.5738], ["O", 0.8563, 0.8733, 0.5473], ["O", 0.9721, 0.5913, 0.5544], ["O", 0.3341, 0.3061, 0.5464], ["O", 0.8785, 0.4658, 0.8195], ["O", 0.4285, 0.031, 0.8754], ["O", 0.5461, 0.4428, 0.5613], ["O", 0.1462, 0.8437, 0.8293], ["Al", 0.6963, 0.4706, 0.5776], ["O", 0.9729, 0.3352, 0.7429], ["O", 0.5753, 0.284, 0.6237], ["Ga", 0.2518, 0.4989, 0.6533], ["Ga", 0.1748, 0.0615, 0.9291], ["O", 0.244, 0.9114, 0.909], ["O", 0.0199, 0.0641, 0.5527], ["Ga", 0.8343, 0.0816, 0.6533], ["O", 0.8127, 0.7351, 0.4782], ["O", 0.7678, 0.0719, 0.5979], ["O", 0.2875, 0.0245, 0.5328], ["O", 0.3732, 0.7874, 0.6184], ["O", 0.1255, 0.1179, 0.4484], ["O", 0.2422, 0.2242, 0.7476], ["O", 0.9725, 0.7942, 0.7546], ["Al", 0.0074, 0.6074, 0.6081], ["Al", 0.0538, 0.4702, 0.5305], ["O", 0.2287, 0.4728, 0.9509], ["Ga", 0.9635, 0.4274, 0.6923], ["O", 0.6123, 0.8914, 0.847], ["O", 0.5423, 0.6099, 0.6857], ["Ga", 0.8839, 0.1433, 0.9093], ["O", 0.7956, 0.0631, 0.9499], ["O", 0.5791, 0.7807, 0.6388], ["Al", 0.3708, 0.627, 0.8748], ["O", 0.1361, 0.4023, 0.6826], ["Al", 0.9229, 0.3293, 0.8397], ["Ga", 0.2585, 0.654, 0.5029], ["Al", 0.9159, 0.9201, 0.9229], ["O", 0.6095, 0.1602, 0.9855], ["O", 0.4098, 0.9596, 0.7928], ["O", 0.6192, 0.6033, 0.4513], ["Al", 0.2444, 0.7623, 0.7125], ["Al", 0.6688, 0.2996, 0.6699], ["O", 0.9449, 0.2115, 0.6396], ["O", 0.2091, 0.9481, 0.7498], ["O", 0.3471, 0.2762, 0.8339], ["O", 0.7123, 0.5568, 0.5303], ["O", 0.8688, 0.9947, 0.7017], ["O", 0.2212, 0.0865, 0.8291], ["O", 0.9436, 0.7282, 0.6318], ["Al", 0.6755, 0.6656, 0.6531], ["O", 0.0778, 0.3646, 0.568], ["Ga", 0.9141, 0.1924, 0.7626], ["O", 0.4976, 0.4146, 0.4711], ["O", 0.971, 0.5565, 0.7292], ["O", 0.9948, 0.2845, 0.9582], ["Al", 0.324, 0.155, 0.8658], ["Al", 0.4623, 0.3302, 0.5856], ["O", 0.8397, 0.9991, 0.8789], ["Al", 0.4047, 0.8893, 0.901], ["O", 0.0978, 0.5932, 0.8106], ["O", 0.2523, 0.705, 0.7613], ["Ga", 0.551, 0.7551, 0.8245], ["O", 0.9741, 0.4773, 0.6351], ["O", 0.6819, 0.1383, 0.6713], ["O", 0.7484, 0.1657, 0.7505], ["O", 0.068, 0.3231, 0.8199], ["O", 0.7057, 0.9614, 0.4845], ["O", 0.9802, 0.5412, 0.9141], ["O", 0.7982, 0.3567, 0.5787], ["O", 0.9577, 0.4995, 0.4865], ["O", 0.3168, 0.3901, 0.6146], ["Ga", 0.5592, 0.531, 0.5102], ["O", 0.6132, 0.3615, 0.8107], ["Al", 0.1526, 0.8087, 0.8823], ["Al", 0.8364, 0.8888, 0.4959], ["Al", 0.6877, 0.2335, 0.7971], ["O", 0.526, 0.0134, 0.6269], ["O", 0.6262, 0.6062, 0.8312], ["Al", 0.7847, 0.5913, 0.8176], ["O", 0.6314, 0.6149, 0.9805], ["O", 0.3133, 0.2571, 0.4743], ["O", 0.7556, 0.6904, 0.908], ["O", 0.3471, 0.9272, 0.986], ["O", 0.1158, 0.7003, 0.9734], ["O", 0.4131, 0.7772, 0.8605], ["Al", 0.4965, 0.4693, 0.7113], ["Ga", 0.1332, 0.5908, 0.9339], ["O", 0.8396, 0.3439, 0.4461], ["O", 0.0124, 0.0686, 0.7662], ["O", 0.5452, 0.7814, 0.7688], ["O", 0.9046, 0.8572, 0.9715], ["Al", 0.8907, 0.3514, 0.6197], ["O", 0.6324, 0.1731, 0.4482], ["Ga", 0.0283, 0.7413, 0.8041], ["O", 0.0018, 0.7972, 0.8997], ["O", 0.1665, 0.6808, 0.4579], ["Al", 0.4714, 0.9094, 0.7423], ["O", 0.8909, 0.6953, 0.8384], ["O", 0.4047, 0.3549, 0.9856], ["Ga", 0.3905, 0.1518, 0.5174], ["O", 0.0165, 0.0446, 0.9199], ["O", 0.1958, 0.1551, 0.5996], ["Ga", 0.0786, 0.1222, 0.6371], ["O", 0.8401, 0.2206, 0.8159], ["O", 0.2612, 0.1805, 0.9125], ["Ga", 0.3376, 0.4104, 0.5], ["Al", 0.249, 0.5796, 0.7905], ["Al", 0.5024, 0.8702, 0.602], ["O", 0.2951, 0.6451, 0.6765], ["Al", 0.2131, 0.3081, 0.5831], ["Al", 0.2415, 0.953, 0.8019], ["Al", 0.8782, 0.6832, 0.7313], ["O", 0.4, 0.5718, 0.5114], ["O", 0.5061, 0.186, 0.5586], ["O", 0.5899, 0.3528, 0.7095], ["O", 0.1677, 0.6254, 0.6076], ["O", 0.4608, 0.0305, 0.4848], ["O", 0.7121, 0.5621, 0.6187], ["O", 0.786, 0.9317, 0.7832], ["Ga", 0.6257, 0.6643, 0.7395], ["O", 0.2198, 0.6646, 0.8913], ["O", 0.8862, 0.3011, 0.8918], ["Al", 0.5496, 0.0489, 0.6794], ["O", 0.1606, 0.0927, 0.9868], ["O", 0.3762, 0.5547, 0.8258], ["O", 0.6113, 0.9586, 0.7193], ["Al", 0.4352, 0.7245, 0.6644], ["O", 0.1941, 0.4947, 0.5088], ["Al", 0.5129, 0.0081, 0.8308], ["Al", 0.7516, 0.0078, 0.7389], ["Al", 0.9004, 0.6734, 0.8922], ["Ga", 0.0326, 0.9511, 0.7275], ["Ga", 0.0436, 0.8479, 0.6395], ["Ga", 0.6058, 0.6626, 0.9269], ["Ga", 0.2112, 0.2493, 0.8042], ["Al", 0.2332, 0.3644, 0.723], ["O", 0.4843, 0.5796, 0.9055], ["O", 0.1128, 0.8339, 0.6906], ["O", 0.2688, 0.7765, 0.539], ["O", 0.7948, 0.4426, 0.9621], ["O", 0.7531, 0.7034, 0.6981], ["O", 0.4187, 0.0574, 0.7103], ["Al", 0.2427, 0.7587, 0.5914], ["O", 0.3612, 0.8182, 0.4671], ["Ga", 0.0271, 0.4618, 0.7792]]}, "structure_after_r2scan": {"lattice_angstrom": [[11.229, 0.0, 0.0], [0.0, 11.229, 0.0], [0.0, 0.0, 32.707]], "sites_fractional": [["Ge", 0.0253, 0.0086, 0.4269], ["Ge", 0.2442, 0.202, 0.4252], ["Ge", 0.9564, 0.4457, 0.4308], ["Ge", 0.2639, 0.7649, 0.4259], ["Ge", 0.6031, 0.0159, 0.4549], ["Ge", 0.7455, 0.2427, 0.4179], ["Ge", 0.5221, 0.4954, 0.4212], ["Ge", 0.7277, 0.7106, 0.4292], ["Ge", 0.3954, 0.0871, 0.3872], ["Ge", 0.3733, 0.6198, 0.3856], ["Ge", 0.8791, 0.1105, 0.3838], ["Ge", 0.8723, 0.6063, 0.3863], ["Si", 0.1287, 0.3633, 0.391], ["Si", 0.1367, 0.8816, 0.3829], ["Si", 0.6268, 0.3674, 0.3766], ["Si", 0.6248, 0.883, 0.3945], ["Si", 0.2532, 0.0032, 0.341], ["Si", 0.244, 0.4943, 0.3451], ["Si", 0.7463, 0.9916, 0.3445], ["Si", 0.7488, 0.4973, 0.3402], ["Ge", 0.0018, 0.2496, 0.3441], ["Ge", 0.0019, 0.7486, 0.3457], ["Ge", 0.488, 0.2405, 0.3426], ["Ge", 0.5041, 0.7546, 0.3462], ["Ge", 0.1264, 0.1236, 0.3004], ["Ge", 0.3736, 0.3764, 0.3004], ["Ge", 0.1264, 0.6236, 0.3004], ["Ge", 0.3736, 0.8764, 0.3004], ["Ge", 0.6264, 0.1236, 0.3004], ["Ge", 0.8736, 0.3764, 0.3004], ["Ge", 0.6264, 0.6236, 0.3004], ["Ge", 0.8736, 0.8764, 0.3004], ["Ge", 0.0014, 0.9986, 0.2565], ["Ge", 0.2486, 0.2514, 0.2565], ["Ge", 0.0014, 0.4986, 0.2565], ["Ge", 0.2486, 0.7514, 0.2565], ["Ge", 0.5014, 0.9986, 0.2565], ["Ge", 0.7486, 0.2514, 0.2565], ["Ge", 0.5014, 0.4986, 0.2565], ["Ge", 0.7486, 0.7514, 0.2565], ["Ge", 0.3736, 0.1236, 0.2136], ["Ge", 0.3736, 0.6236, 0.2136], ["Ge", 0.8736, 0.1236, 0.2136], ["Ge", 0.8736, 0.6236, 0.2136], ["Si", 0.1264, 0.3764, 0.2136], ["Si", 0.1264, 0.8764, 0.2136], ["Si", 0.6264, 0.3764, 0.2136], ["Si", 0.6264, 0.8764, 0.2136], ["Si", 0.2486, 0.9986, 0.1717], ["Si", 0.2486, 0.4986, 0.1717], ["Si", 0.7486, 0.9986, 0.1717], ["Si", 0.7486, 0.4986, 0.1717], ["Ge", 0.0014, 0.2514, 0.1717], ["Ge", 0.0014, 0.7514, 0.1717], ["Ge", 0.5014, 0.2514, 0.1717], ["Ge", 0.5014, 0.7514, 0.1717], ["Ge", 0.1264, 0.1236, 0.1287], ["Ge", 0.3736, 0.3764, 0.1287], ["Ge", 0.1264, 0.6236, 0.1287], ["Ge", 0.3736, 0.8764, 0.1287], ["Ge", 0.6264, 0.1236, 0.1287], ["Ge", 0.8736, 0.3764, 0.1287], ["Ge", 0.6264, 0.6236, 0.1287], ["Ge", 0.8736, 0.8764, 0.1287], ["Ge", 0.9949, 0.0011, 0.0865], ["Ge", 0.2472, 0.2537, 0.0886], ["Ge", 0.0006, 0.4997, 0.0818], ["Ge", 0.2489, 0.7442, 0.0832], ["Ge", 0.5071, 0.9958, 0.0855], ["Ge", 0.7514, 0.2565, 0.0856], ["Ge", 0.4952, 0.5114, 0.0832], ["Ge", 0.7458, 0.7571, 0.0804], ["Ge", 0.374, 0.1264, 0.0503], ["Ge", 0.368, 0.6257, 0.0313], ["Ge", 0.8705, 0.1249, 0.0415], ["Ge", 0.8697, 0.6244, 0.0374], ["Si", 0.1437, 0.3749, 0.041], ["Si", 0.1184, 0.8752, 0.0468], ["Si", 0.6325, 0.3912, 0.0458], ["Si", 0.6279, 0.8981, 0.0331], ["Si", 0.2493, 0.0008, 0.0134], ["Si", 0.2907, 0.4467, 0.9933], ["Si", 0.7155, 0.0684, 0.9937], ["Si", 0.7275, 0.5142, 0.9966], ["Ge", 0.038, 0.2194, 0.0043], ["Ge", 0.9948, 0.7655, 0.9992], ["Ge", 0.5018, 0.2585, 0.0134], ["Ge", 0.4594, 0.81, 0.9934], ["Ga", 0.2568, 0.0733, 0.7166], ["O", 0.5153, 0.5323, 0.7565], ["O", 0.1276, 0.0657, 0.6831], ["O", 0.3908, 0.8169, 0.7032], ["Al", 0.9126, 0.3955, 0.932], ["O", 0.9648, 0.9299, 0.4669], ["O", 0.1979, 0.4363, 0.765], ["O", 0.496, 0.8701, 0.5491], ["Al", 0.3835, 0.8894, 0.5129], ["O", 0.7648, 0.6278, 0.7655], ["O", 0.352, 0.4165, 0.6957], ["O", 0.8091, 0.3542, 0.6665], ["Ga", 0.7483, 0.9772, 0.8328], ["Al", 0.5205, 0.4795, 0.8073], ["Ga", 0.861, 0.6071, 0.5117], ["Ga", 0.6129, 0.1223, 0.5945], ["Al", 0.1653, 0.0161, 0.563], ["O", 0.6224, 0.0988, 0.8205], ["O", 0.9609, 0.9782, 0.6259], ["O", 0.1589, 0.8832, 0.5972], ["O", 0.4916, 0.8057, 0.9374], ["Al", 0.8969, 0.9883, 0.5726], ["O", 0.8639, 0.8617, 0.5462], ["O", 0.9764, 0.5822, 0.5521], ["O", 0.3379, 0.2989, 0.5444], ["O", 0.8725, 0.4562, 0.8166], ["O", 0.4219, 0.0214, 0.8731], ["O", 0.5488, 0.4342, 0.5579], ["O", 0.1412, 0.8339, 0.8269], ["Al", 0.6971, 0.4647, 0.5746], ["O", 0.9668, 0.3269, 0.7398], ["O", 0.574, 0.275, 0.6212], ["Ga", 0.2497, 0.4925, 0.6506], ["Ga", 0.1733, 0.0498, 0.9284], ["O", 0.2392, 0.9005, 0.9069], ["O", 0.0217, 0.0567, 0.553], ["Ga", 0.8324, 0.0715, 0.6516], ["O", 0.8166, 0.7292, 0.4765], ["O", 0.7666, 0.0607, 0.596], ["O", 0.2896, 0.017, 0.5304], ["O", 0.372, 0.7776, 0.6165], ["O", 0.1246, 0.1185, 0.4473], ["O", 0.2375, 0.2162, 0.7447], ["O", 0.967, 0.7861, 0.7525], ["Al", 0.0091, 0.5964, 0.6057], ["Al", 0.0596, 0.4636, 0.527], ["O", 0.2201, 0.4657, 0.9508], ["Ga", 0.9607, 0.4195, 0.6895], ["O", 0.6079, 0.8835, 0.8451], ["O", 0.5389, 0.6019, 0.6833], ["Ga", 0.891, 0.1457, 0.9159], ["O", 0.7902, 0.0667, 0.9512], ["O", 0.5771, 0.7757, 0.6379], ["Al", 0.3647, 0.6178, 0.8724], ["O", 0.1333, 0.3965, 0.6801], ["Al", 0.9165, 0.3201, 0.8378], ["Ga", 0.2649, 0.6487, 0.4995], ["Al", 0.9122, 0.9119, 0.9189], ["O", 0.6038, 0.1588, 0.9858], ["O", 0.4057, 0.9504, 0.7906], ["O", 0.618, 0.6022, 0.4497], ["Al", 0.2415, 0.755, 0.711], ["Al", 0.6658, 0.2913, 0.6673], ["O", 0.9419, 0.2014, 0.6369], ["O", 0.2053, 0.9408, 0.7473], ["O", 0.338, 0.2667, 0.8312], ["O", 0.7163, 0.5504, 0.5277], ["O", 0.8646, 0.9853, 0.7003], ["O", 0.2152, 0.0757, 0.8263], ["O", 0.9465, 0.7165, 0.6299], ["Al", 0.6719, 0.6586, 0.651], ["O", 0.0827, 0.3559, 0.5637], ["Ga", 0.9083, 0.1851, 0.7604], ["O", 0.4992, 0.4107, 0.4682], ["O", 0.9664, 0.5484, 0.7264], ["O", 0.9822, 0.2663, 0.9551], ["Al", 0.3163, 0.1455, 0.8633], ["Al", 0.465, 0.322, 0.5822], ["O", 0.8325, 0.9938, 0.8795], ["Al", 0.3999, 0.8796, 0.899], ["O", 0.0909, 0.5847, 0.8075], ["O", 0.2485, 0.6978, 0.7597], ["Ga", 0.5473, 0.7471, 0.8229], ["O", 0.972, 0.4664, 0.6321], ["O", 0.6797, 0.1303, 0.6689], ["O", 0.7427, 0.1571, 0.7482], ["O", 0.0607, 0.3129, 0.8168], ["O", 0.714, 0.9582, 0.4854], ["O", 0.9756, 0.5338, 0.9124], ["O", 0.796, 0.3484, 0.5764], ["O", 0.9627, 0.496, 0.4838], ["O", 0.3176, 0.3838, 0.6123], ["Ga", 0.5631, 0.5262, 0.5071], ["O", 0.6056, 0.3525, 0.8073], ["Al", 0.1475, 0.7988, 0.88], ["Al", 0.8434, 0.8814, 0.4947], ["Al", 0.6816, 0.2245, 0.7949], ["O", 0.5232, 0.0062, 0.6252], ["O", 0.6202, 0.5971, 0.8284], ["Al", 0.7786, 0.5818, 0.8154], ["O", 0.6281, 0.6052, 0.9788], ["O", 0.3185, 0.2491, 0.4724], ["O", 0.7477, 0.6736, 0.9045], ["O", 0.3416, 0.9244, 0.9843], ["O", 0.1101, 0.6995, 0.9695], ["O", 0.4082, 0.768, 0.858], ["Al", 0.4929, 0.4617, 0.7089], ["Ga", 0.1286, 0.5844, 0.9324], ["O", 0.8418, 0.343, 0.4447], ["O", 0.0092, 0.0633, 0.763], ["O", 0.5426, 0.7739, 0.767], ["O", 0.8976, 0.8484, 0.9672], ["Al", 0.8871, 0.3412, 0.6174], ["O", 0.6378, 0.1705, 0.4495], ["Ga", 0.0213, 0.7331, 0.8022], ["O", 0.996, 0.7881, 0.896], ["O", 0.1671, 0.6768, 0.4559], ["Al", 0.4687, 0.9018, 0.7405], ["O", 0.8847, 0.6857, 0.836], ["O", 0.399, 0.3537, 0.985], ["Ga", 0.3937, 0.1441, 0.5143], ["O", 0.015, 0.0342, 0.9187], ["O", 0.198, 0.1474, 0.5977], ["Ga", 0.0765, 0.113, 0.6337], ["O", 0.8339, 0.2129, 0.8133], ["O", 0.2528, 0.1712, 0.9097], ["Ga", 0.3423, 0.4036, 0.4977], ["Al", 0.2423, 0.571, 0.7883], ["Al", 0.5003, 0.8622, 0.6006], ["O", 0.2922, 0.6379, 0.675], ["Al", 0.2161, 0.3003, 0.5805], ["Al", 0.2369, 0.9423, 0.7994], ["Al", 0.8739, 0.6748, 0.7289], ["O", 0.4045, 0.5667, 0.51], ["O", 0.5091, 0.1773, 0.5557], ["O", 0.5874, 0.3464, 0.7065], ["O", 0.1694, 0.6146, 0.6055], ["O", 0.467, 0.0217, 0.4835], ["O", 0.7067, 0.5564, 0.6159], ["O", 0.7826, 0.9276, 0.7831], ["Ga", 0.622, 0.6562, 0.7375], ["O", 0.2142, 0.6547, 0.8887], ["O", 0.8817, 0.2957, 0.8899], ["Al", 0.5477, 0.0412, 0.6777], ["O", 0.1567, 0.0888, 0.9855], ["O", 0.3695, 0.5443, 0.8234], ["O", 0.6087, 0.9509, 0.7178], ["Al", 0.4322, 0.7171, 0.6629], ["O", 0.1992, 0.4872, 0.5046], ["Al", 0.5081, 0.9992, 0.829], ["Al", 0.7486, 0.999, 0.738], ["Al", 0.8941, 0.6642, 0.8901], ["Ga", 0.0292, 0.9435, 0.7253], ["Ga", 0.0441, 0.8383, 0.6374], ["Ga", 0.5995, 0.651, 0.9257], ["Ga", 0.2031, 0.2377, 0.8013], ["Al", 0.2296, 0.357, 0.7205], ["O", 0.477, 0.5712, 0.9037], ["O", 0.1102, 0.8252, 0.6888], ["O", 0.2703, 0.7688, 0.5369], ["O", 0.795, 0.4356, 0.9622], ["O", 0.7496, 0.6966, 0.6959], ["O", 0.4161, 0.0499, 0.7081], ["Al", 0.243, 0.7489, 0.5888], ["O", 0.3637, 0.8096, 0.4656], ["Ga", 0.0207, 0.4524, 0.7767]]}, "definitions": "The barrier for holes is the channel's valence edge less the insulator's, and that for electrons is the insulator's conduction edge less the channel's. By our own rule, the glass's valence edge passes over one filled level for every 20 anions, which in oxides usually puts it 0.2 to 0.7 eV under the highest, and with nitrogen can put it further. Its conduction edge passes over up to as many empty levels that are spread over fewer than ten atoms.", "run_times": ["r²SCAN and HSE06 on the channel's crystal in our DFT code (8 atoms): 227 s on 16 vCPUs (AMD EPYC).", "melt, quench and vibrations of the glass with PET-MAD, 6 runs (125 atoms): 2,132 to 4,314 s each on 4 vCPUs (AMD EPYC).", "r²SCAN relaxation of the glass in our DFT code, 6 runs (125 atoms): 94 to 353 s each on 16 vCPUs (AMD EPYC, Intel Xeon).", "levels of the glass in our DFT code, once with HSE06 and twice with dielectric-dependent PBE0, 6 runs (125 atoms): 272 to 484 s each on 16 vCPUs (AMD EPYC, Intel Xeon).", "melt and quench of the insulator on the channel with PET-MAD, 10 runs (254 atoms): 808 to 1,592 s each on 16 vCPUs (AMD EPYC, Intel Xeon).", "r²SCAN relaxation of the stack in our DFT code, 10 runs (254 atoms): 238 to 955 s each on 16 vCPUs (AMD EPYC, Intel Xeon)."]}